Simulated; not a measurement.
{"formula": "Ca2Ir3ZnSi4", "space_group": "P-4m2", "property": "relaxed structure and formation energy", "method": {"name": "r²SCAN", "program": "dft", "known_error": "On alloys and other crystals with few anions or none in our tests, it missed measured formation enthalpies by 0.05 eV per atom and volumes by 1.5% on average. Its competing phases and elements may have used any of our builds. Put on one zero, their energies agreed within 0.13 meV per atom in nine of ten, but about one magnetic run in fifty ended in another state."}, "notes": ["A learned potential took the relaxation's first steps, and DFT finished it. No distortion of lower symmetry was looked for, except any that an order of spins or orbitals brings, so the crystal may be unstable against one.", "The values with spin–orbit coupling rest on a further run, with no atom moved. All the others leave it out.", "The hull is built from a list of measured and predicted phases of these elements, in the same method. Most of those were relaxed by a learned potential and then loosely by DFT, which in a few left the potential's cell as it was.", "In our tests the cohesive energies of 22 transition metals missed by 0.4 eV per atom on average, and a compound carries its elements' errors in proportion.", "The states at the Fermi level are averaged over about 0.1 eV.", "A label such as Ir1 counts that element's sites, in the structure's order.", "The formation energy is relative to fcc Ca, fcc Ir, hcp Zn and diamond Si.", "Our list of phases has no other structure of this formula, so none was compared."], "values": {"formation_energy_eV_per_atom": -0.765, "energy_above_hull_meV_per_atom": 94, "cohesive_energy_eV_per_atom": 5.33, "band_gap_eV": 0.0, "states_at_fermi_level_per_eV_per_atom": 0.49, "unenhanced_sommerfeld_coefficient_mJ_per_K2_per_mol_of_atoms": 1.16, "density_g_per_cm3": 8.2, "volume_Å3_per_atom": 16.9, "magnetic_order": "none", "formation_energy_with_spin_orbit_eV_per_atom": -0.759, "band_gap_with_spin_orbit_eV": 0.0, "states_at_fermi_level_with_spin_orbit_per_eV_per_atom": 0.45, "dimensions_of_bonding": 3, "is_polar": false, "nearest_neighbours_Å": {"Ir–Si": 2.41, "Zn–Si": 2.47, "Ca–Si": 3.11}, "neighbours": {"Ca": "8 Si (4 at 3.11 and 4 at 3.24 Å), 6 Ir (4 at 3.13 and 2 at 3.28 Å) and 2 Zn at 3.28 Å", "Ir1": "4 Si at 2.47 Å, 4 Zn at 2.88 Å and 4 Ca at 3.28 Å", "Ir2": "5 Si at 2.41 Å and 4 Ca at 3.13 Å", "Zn": "4 Si at 2.47 Å, 4 Ir at 2.88 Å and 4 Ca at 3.28 Å", "Si1 and Si2": "4 Ir at 2.41 Å, 4 Si at 2.88 Å and 4 Ca at 3.24 Å", "Si3": "3 Ir (1 at 2.41 and 2 at 2.47 Å), 2 Zn at 2.47 Å and 4 Ca at 3.11 Å"}, "shortest_distances_of_other_pairs_Å": {"Ir–Ir": 3.86}, "lowest_mixture_of_other_formulas": [{"formula": "CaIr2Si2", "space_group": "I4/mmm", "share_of_atoms": 0.471, "formation_energy_eV_per_atom": -1.022, "structure_is_by_analogy": true}, {"formula": "Ca2Ir3Si5", "space_group": "C2/c", "share_of_atoms": 0.372, "formation_energy_eV_per_atom": -0.862, "structure_is_from": "Alexandria"}, {"formula": "Ca4Zn51", "space_group": "R-3", "share_of_atoms": 0.08, "formation_energy_eV_per_atom": -0.196, "structure_is_from": "the Materials Project"}, {"formula": "CaZnSi", "space_group": "P6_3/mmc", "share_of_atoms": 0.077, "formation_energy_eV_per_atom": -0.53, "structure_is_from": "the Materials Project"}], "energy_above_that_mixture_meV_per_atom": 94}, "structure": {"cell": {"a": 4.076, "c": 10.175}, "sites": [["Ca", "2g", 0, 0.5, 0.2528], ["Ir", "1a", 0, 0, 0], ["Ir", "2g", 0, 0.5, 0.6262], ["Zn", "1b", 0.5, 0.5, 0], ["Si", "1c", 0.5, 0.5, 0.5], ["Si", "1d", 0, 0, 0.5], ["Si", "2g", 0, 0.5, 0.8631]], "relaxed_in": "r²SCAN", "before_relaxation": {"source": "a calculated one from the Alexandria database", "space_group": "P-4m2", "cell": {"a": 4.122, "c": 10.174}, "sites": [["Ca", "2g", 0, 0.5, 0.2537], ["Ir", "1a", 0, 0, 0], ["Ir", "2g", 0, 0.5, 0.6252], ["Zn", "1b", 0.5, 0.5, 0], ["Si", "1c", 0.5, 0.5, 0.5], ["Si", "1d", 0, 0, 0.5], ["Si", "2g", 0, 0.5, 0.8628]]}}, "notes_on_the_results": {"notes": ["No lower state came from starting with parallel or opposed spins."]}, "run_times": {"relaxation_and_ground_state": ["The learned potential PET-MAD, first guess at the structure, which DFT may not use (10 atoms): 12 s on 4 vCPUs (AMD EPYC).", "r²SCAN single point, 10 runs: from 8 s (10 atoms, 196 k-points, light settings) to 43 s (20 atoms, 98 k-points, spin-polarised, light settings) on 4 vCPUs (AMD EPYC), summing to 3.2 min.", "r²SCAN single point (20 atoms, 128 k-points, spin-polarised, light settings): 23 s on 16 vCPUs (AMD EPYC).", "r²SCAN relaxation (10 atoms, 256 k-points, 6 steps): 11 s on 16 vCPUs (AMD EPYC).", "r²SCAN single point with band energies (10 atoms, 256 k-points, bands at 148 k-points): 15 s on 16 vCPUs (AMD EPYC).", "r²SCAN single point with density of states (10 atoms, 147 k-points, 1,176-point k-mesh for the density of states): 19 s on 4 vCPUs (AMD EPYC).", "r²SCAN+SOC single point with density of states (10 atoms, 147 k-points, 1,176-point k-mesh for the density of states): 30 s on 16 vCPUs (AMD EPYC).", "Together these used 36 vCPU-minutes."]}}